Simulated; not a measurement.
{"molecule": "Hf(OEt)4", "what": "The cross section and rate for the ionisation of tetraethoxohafnium by electrons, with its polarisability, in the gas", "formula": "C8H20HfO4", "ligands": {"OEt": "ethoxo"}, "about": "Each species is calculated as one molecule in vacuum, in its lowest form found. Molecules are chosen to fill series, and some have never been made.", "series": ["The ions of M(OEt)4, in the gas", "The ions of HfX4, in the gas", "The ions of HfCl₄₋ₙ(OEt)ₙ, in the gas", "The ions of Hf(NMe2)₄₋ₙ(OEt)ₙ, in the gas", "The ions of Hf(OEt)ₙ, in the gas"], "method": {"structure": "The lowest form found of the neutral, a singlet, from starts that the learned potential OrbMol-v2 proposed. It was relaxed in ωB97X-D3(BJ), in PySCF.", "cross_section": "The binary-encounter-Bethe (BEB) model of Kim and Rudd (Phys. Rev. A 50, 3954), a formula with no fitted constant, on the binding and kinetic energies of Hartree–Fock orbitals from PySCF 2.15.1. Those are in def2-TZVP. The level with the largest share (96%) of the orbital that ωB97X-D3(BJ)'s ion lacks is moved to ωB97M-V's vertical ionisation energy, as is any that lies above that, and the others keep Hartree–Fock's energies, which are often too deep. The rates depend strongly on those levels, so they're rougher than the peak. It's the total over all the ions that a collision gives, but leaves out excitation followed by autoionisation. Orbitals of like energies are listed together. Atoms beyond Ne have that basis uncontracted, and SBKJC core potentials, after Huo and Kim (Chem. Phys. Lett. 319, 576). Ionisation from those cores is left out.", "on_G₀W₀'s_levels": "The same sum, on ωB97X-D3(BJ)'s orbitals in that basis, with their binding energies from PySCF's G₀W₀ (density-fitted, by analytic continuation), and with no level moved. Each estimates a band of the photoelectron spectrum, without spin–orbit coupling, though beyond about 20 eV a real band often breaks up into satellites. Levels that DFT puts deeper than 40 eV only keep DFT's energies, and are marked so. A level's make-up is Löwdin's, in the free atoms' orbitals.", "dipole_and_polarisability": "ωB97M-V without its VV10 term, in PySCF, with all electrons in x2c-TZVPPall and diffuse functions. The polarisability is the electronic part alone, from the dipole in small static fields."}, "checks_against_measurements": ["On 1 measured peak cross section of a transition metal's compound, BEB on Hartree–Fock's levels is off by 0.30 Å² (2.0%), but that is too few to judge. BEB on G₀W₀'s levels is off by 9.7%.", "The rates, and the cross sections away from the peak, aren't checked.", "On 23 measured first photoelectron bands of transition metals' compounds (mostly closed shells), G₀W₀ is off by a mean of 0.25 eV (2.6%) and at most 0.7 eV, which passes the limit of 5% that was set beforehand. Their deeper levels aren't checked.", "On 16 measured polarisabilities (of hydrides, halides, three metallocenes and OsO4), ωB97M-V is off by a mean of 0.31 Å³ (3.6%), which passes the limit of 6% that was set beforehand, as do its trends. It had no case like this one, so this counts as unchecked."], "vertical_ionisation_energy_eV": {"ωB97M-V": 9.46, "PBE0-D3(BJ)": 8.82, "r²SCAN-D4": 8.34, "B2GP-PLYP-D3(BJ)": 9.33}, "Hartree–Fock_orbitals_[binding_eV,kinetic_eV,electrons]": [[11.2, 53.5, 6, "moved to the ionisation energy"], [11.8, 47.9, 6], [12.2, 44.4, 4], [14.1, 33.4, 14], [14.4, 30.7, 2], [15.7, 43.2, 8], [17.0, 41.6, 6], [17.2, 30.5, 6], [17.4, 32.9, 2], [17.4, 39.5, 2], [22.4, 40.2, 8], [27.0, 40.2, 8], [35.2, 69.9, 8], [45.1, 43.4, 6], [81.3, 33.1, 2], [305.9, 436.0, 16], [558.4, 794.4, 8]], "BEB_cross_section_Å²": {"10 eV": 0.169, "12 eV": 0.876, "15 eV": 3.18, "20 eV": 9.44, "30 eV": 19.5, "50 eV": 28.6, "70 eV": 31.2, "100 eV": 31.1, "200 eV": 25.4, "500 eV": 15.3, "1000 eV": 9.35}, "its_peak": {"eV": 82, "Å²": 31.4}, "BEB_rate_coefficient_for_Maxwellian_electrons_m³_per_s": {"kT = 2 eV": {"value": 5.7e-16, "with_the_methods'_highest_and_lowest_ionisation_energies": [5.7e-16, 9.6e-16]}, "kT = 3 eV": {"value": 4.8e-15, "with_the_methods'_highest_and_lowest_ionisation_energies": [4.8e-15, 6.6e-15]}, "kT = 5 eV": {"value": 3.4e-14, "with_the_methods'_highest_and_lowest_ionisation_energies": [3.4e-14, 4e-14]}, "kT = 10 eV": {"value": 1.9e-13, "with_the_methods'_highest_and_lowest_ionisation_energies": [1.9e-13, 2.1e-13]}}, "on_G₀W₀'s_levels": {"G₀W₀_levels_[binding_eV,kinetic_eV,electrons,make-up]": [[9.8, 57.9, 6, "73% O 2p"], [10.5, 51.1, 6, "61% O 2p"], [10.9, 46.7, 4, "45% O 2p, 22% C 2p"], [13.2, 33.6, 10, "47% C 2p, 34% H 1s"], [13.4, 32.7, 4, "50% C 2p, 36% H 1s"], [13.6, 31.4, 2, "50% C 2p, 37% H 1s"], [14.2, 42.0, 8, "54% C 2p, 30% O 2p"], [15.5, 42.3, 6, "39% C 2p, 35% O 2p"], [15.9, 29.7, 8, "55% C 2p, 23% H 1s"], [15.9, 41.5, 2, "37% O 2p, 37% C 2p"], [20.1, 41.7, 8, "31% C 2s, 30% H 1s"], [23.7, 41.8, 8, "50% C 2s, 26% H 1s"], [29.7, 69.8, 8, "61% O 2s"], [40.7, 43.0, 6, "94% Hf 5p", "DFT's"], [72.7, 33.5, 2, "97% Hf 5s", "DFT's"], [280.0, 435.5, 16, "99% C 1s", "DFT's"], [522.1, 793.8, 8, "100% O 1s", "DFT's"]], "BEB_cross_section_Å²": {"10 eV": 0.0555, "12 eV": 1.23, "15 eV": 4.42, "20 eV": 12.1, "30 eV": 23.4, "50 eV": 33.1, "70 eV": 35.5, "100 eV": 35.0, "200 eV": 28.3, "500 eV": 16.9, "1000 eV": 10.3}, "its_peak": {"eV": 78, "Å²": 35.7}, "BEB_rate_coefficient_for_Maxwellian_electrons_m³_per_s": {"kT = 2 eV": 7.2e-16, "kT = 3 eV": 6.3e-15, "kT = 5 eV": 4.3e-14, "kT = 10 eV": 2.3e-13}, "agreement": "Its first level, at 9.77 eV, is 3% above ωB97M-V's vertical ionisation energy. Its peak is 13% above that on Hartree–Fock's levels, and its rate at kT = 3 eV is 29% above theirs."}, "in_ωB97M-V": {"dipole_moment_D": 1.08, "mean_polarisability_Å³": 23.8}, "atoms_in_ωB97X-D3(BJ)_Å": "Hf 0.000 0.000 0.000; C -1.010 0.807 -3.593; C -1.616 1.539 -2.403; O -1.106 1.060 -1.191; H -1.417 1.194 -4.542; H 0.085 0.932 -3.607; H -1.229 -0.272 -3.537; H -1.411 2.623 -2.481; H -2.716 1.420 -2.406; C 1.632 -3.431 -1.204; C 1.969 -2.038 -1.715; O 1.200 -1.058 -1.079; H 0.569 -3.663 -1.380; H 1.821 -3.501 -0.120; H 2.243 -4.194 -1.713; H 1.794 -1.982 -2.806; H 3.041 -1.822 -1.550; C 3.373 1.244 1.727; C 1.983 1.831 1.930; O 1.028 1.161 1.160; H 3.390 0.181 2.018; H 3.672 1.315 0.669; H 4.119 1.782 2.336; H 1.982 2.904 1.659; H 1.699 1.770 2.997; C -1.789 -3.498 1.007; C -1.964 -2.123 1.637; O -1.110 -1.181 1.054; H -2.015 -3.461 -0.071; H -0.753 -3.851 1.129; H -2.464 -4.232 1.477; H -3.012 -1.786 1.525; H -1.758 -2.177 2.723", "run_times": ["ωB97X-D3(BJ) relaxations of a neutral species, with its vibrations, and its single points in four functionals and with spin–orbit coupling, and its ions at that structure, its Hartree–Fock orbitals and its dipole in small fields, in PySCF (33 atoms): 3,538 s on 16 vCPUs (AMD EPYC).", "ωB97X-D3(BJ) single points of a neutral and its cation, with the neutral's Hartree–Fock orbitals and G0W0 levels, in PySCF (33 atoms): 596 s on 32 vCPUs (Intel Xeon)."]}